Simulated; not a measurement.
{"formula": "Mn2GeI6", "space_group": "P-31m", "property": "effective masses", "method": {"name": "r²SCAN+U+rVV10 without spin–orbit coupling or phonons, as the bare bands' conductivity masses, averaged over each edge's carriers at 300 K", "program": "The DFT code and BoltzTraP2 26.3.1", "known_error": "We have no test on magnets, whose masses depend strongly on the functional and the U."}, "notes": ["A carrier's mass is the harmonic mean over directions.", "The distance to the next band is the least at one k-point, among the states within 0.1 eV of the edge.", "Spin–orbit coupling on its heavy atoms can change the masses markedly.", "The moments are held in their order, which a real crystal may have lost at 300 K. Another order, even of nearly the same energy, can halve or double a heavy mass.", "These masses can depend strongly on the U, and with the same U two codes differed by a quarter in one of our tests. Real carriers in such a crystal may hop as small polarons, which are left out.", "The remaining notes are on the crystal's structure and ground state.", "In our tests on five chlorides and bromides, the gap in r²SCAN with a U was up to 1.5 eV too narrow.", "With spin–orbit coupling a gap in r²SCAN+U+rVV10 is usually too narrow, so it needn't be nearer the real one than the gap without.", "r²SCAN+U+rVV10 can choose the wrong magnetic order, or give one to a crystal that really has none."], "caution": "The crystal's structure or ground state is in some doubt; see the notes after the results.", "structure": {"cell": {"a": 7.235, "c": 6.856}, "sites": [["Mn", "2c", "1/3", "2/3", 0], ["Ge", "1a", 0, 0, 0], ["I", "6k", 0.3408, 0, 0.246]], "relaxed_in": "r²SCAN+U+rVV10 (U = 1.7 eV on Mn)", "starting_structure": "a calculated one from the Alexandria database"}, "values": {"electron_mass_mₑ": 1.3, "electron_masses_by_direction_mₑ": {"in the ab plane": 1.0, "along c": 2.4}, "electron_density_of_states_mass_mₑ": 3.1, "effective_density_of_conduction_states_at_300_K_per_cm3": 1.4e+20, "distance_to_the_next_conduction_band_of_its_spin_eV": 0.0, "hole_mass_mₑ": 1.6, "hole_masses_by_direction_mₑ": {"in the ab plane": 2.1, "along c": 1.1}, "hole_density_of_states_mass_mₑ": 2.4, "effective_density_of_valence_states_at_300_K_per_cm3": 9.4e+19, "distance_to_the_next_valence_band_of_its_spin_eV": 0.16}, "ground_state": {"method": "r²SCAN+U+rVV10", "program": "dft", "energy_above_hull_meV_per_atom": 0, "magnetic_order": "antiferromagnetic"}, "notes_on_the_results": {"notes": ["The magnetic cell is twice as large as the crystal's primitive cell. That folds the bands, so the next band can be the same one, brought from another wavevector.", "The remaining notes are on the crystal's structure and ground state.", "The ground state's band edges weren't searched for again with spin–orbit coupling, so its gap with that may be too wide."]}, "run_times": {"this_property": ["r²SCAN+U+rVV10 single point with band energies, 7 runs (18 atoms, 75 k-points, spin-polarised): from 7 s (bands at 2 k-points) to 2.1 min (bands at 241 k-points) on 16 vCPUs, summing to 7.3 min.", "BoltzTraP2, band interpolation and Boltzmann transport (18 atoms, 24 bands, 373 irreducible k-points): 21 s on 4 vCPUs (AMD EPYC).", "Together these used 2.0 vCPU-hours."]}}